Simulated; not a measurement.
{"formula": "C12H9ClN2O4", "space_group": "P-1", "property": "orbital make-up of the electronic states", "method": {"name": "r²SCAN+rVV10, with Löwdin's projections of the states", "program": "our DFT code", "known_error": "In our tests on 61 crystals, our DFT code and VASP agreed within 0.05 eV on a centre and 1 point on a share nine times in ten, but another choice of orbitals often changes a share by 10 to 60% of itself, and typically moves a centre by 0.1 eV, or by 0.3 for an early metal's d and 0.7 for a metal's p."}, "notes": ["Our DFT code projects the states on free atoms' orbitals, made orthogonal by Löwdin's method, and our own script averages over energy, so counts and shares are approximate.", "A shell's centre is the mean energy of the middle 80% of its filled states, over all its element's atoms, and its marks are the means around their 10% and 90% points. Its count includes its share of the bonds, so a formally empty shell has one too.", "Energies are from the valence-band top, and states are counted down to −12 eV. A shell may have gaps between its marks, so its centre is a mean and needn't be a level. Weight in a distant band can pull a mark far out, and the centre too.", "The shares of the highest filled and the lowest empty state are means over any states that are degenerate with them. Those within 0.3 eV can differ, since a flatter band nearby can outweigh that state.", "The rest of the states lies in shells that aren't named, such as most elements' outer s, or in no orbital, as between the atoms.", "The remaining notes are on the crystal's structure and ground state.", "In a crystal of molecules, the gap in r²SCAN+rVV10 was typically 35 to 45% narrower than by G₀W₀ in our tests."], "caution": "Some of these results are doubtful; see the notes after them.", "structure": {"cell": {"a": 5.721, "b": 9.435, "c": 10.339, "alpha": 93.04, "beta": 101.41, "gamma": 97.31}, "sites": [["C", "2i", -0.0031, 0.155, 0.2242], ["C", "2i", 0.0062, 0.1658, 0.3623], ["C", "2i", 0.1888, 0.9078, 0.5933], ["C", "2i", 0.1923, 0.2312, 0.1777], ["C", "2i", 0.2071, 0.2477, 0.4504], ["C", "2i", 0.366, 0.9886, 0.8192], ["C", "2i", 0.375, 0.9853, 0.6842], ["C", "2i", 0.3662, 0.292, -0.0043], ["C", "2i", 0.3904, 0.3112, 0.2661], ["C", "2i", 0.3929, 0.3175, 0.4043], ["C", "2i", 0.42, 0.6209, 0.7865], ["C", "2i", 0.4303, 0.6329, 0.9211], ["H", "2i", 0.039, 0.1742, -0.0174], ["H", "2i", 0.1885, 0.9006, 0.4882], ["H", "2i", 0.2085, 0.2535, 0.5553], ["H", "2i", 0.2652, 0.5592, 0.7202], ["H", "2i", 0.2847, 0.584, 0.9636], ["H", "2i", 0.3419, 0.2829, 0.8891], ["H", "2i", 0.5147, 0.0482, 0.8918], ["H", "2i", 0.4524, 0.6227, 0.5284], ["H", "2i", 0.5297, 0.0434, 0.6554], ["O", "2i", 0.0742, 0.5634, 0.1346], ["O", "2i", 0.092, 0.6177, 0.3629], ["O", "2i", 0.1055, 0.8052, 0.2194], ["O", "2i", 0.4379, 0.6771, 0.2724], ["N", "2i", 0.1859, 0.9214, 0.8652], ["N", "2i", 0.1882, 0.2272, 0.0462], ["Cl", "2i", 0.1777, 0.6648, 0.2478]], "relaxed_in": "r²SCAN+rVV10", "starting_structure": "a measured one from the Crystallography Open Database"}, "values": {"filled_shells": {"C 2p": {"electrons_per_atom": 2.8, "centre_eV": -4.85, "lower_mark_eV": -9.8, "upper_mark_eV": -1.0}, "H 1s": {"electrons_per_atom": 0.7, "centre_eV": -5.89, "lower_mark_eV": -10.3, "upper_mark_eV": -3.1}, "O 2p": {"electrons_per_atom": 4.7, "centre_eV": -3.02, "lower_mark_eV": -7.7, "upper_mark_eV": -0.7}, "N 2p": {"electrons_per_atom": 3.5, "centre_eV": -5.13, "lower_mark_eV": -10.6, "upper_mark_eV": -0.7}, "Cl 3p": {"electrons_per_atom": 1.4, "centre_eV": -7.56, "lower_mark_eV": -7.8, "upper_mark_eV": -5.9}}, "shares_within_0.3_eV_of_the_valence_band_top_percent": {"C 2p": 84, "N 2p": 8, "O 2p": 7, "the rest": 1}, "shares_within_0.3_eV_of_the_conduction_band_bottom_percent": {"C 2p": 75, "N 2p": 22, "the rest": 3}, "shares_of_the_highest_filled_state_percent": {"C 2p": 87, "N 2p": 9, "O 2p": 3, "the rest": 1}, "shares_of_the_lowest_empty_state_percent": {"C 2p": 71, "N 2p": 25, "the rest": 4}}, "ground_state": {"method": "r²SCAN+rVV10", "program": "our DFT code", "energy_above_hull_meV_per_atom": 510, "magnetic_order": "none"}, "notes_on_the_results": {"notes": ["What a shell has below the lowest energy that is counted, as in the 2s bands of N, O and F, is left out, so its count can be short. That limit may run through a band here, so the marks and centres of H 1s and N 2p may depend on it.", "The remaining notes are on the crystal's structure and ground state.", "Its volume ends 7% smaller than in the measured structure from which it began. The calculation leaves out thermal and zero-point expansion."]}, "run_times": {"this_property": ["Our DFT code, r²SCAN+rVV10 single point with density of states (56 atoms, 45 k-points, 360-point k-mesh for the density of states): 1.7 min on 16 vCPUs (AMD EPYC)."]}}